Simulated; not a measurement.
{"formula": "AgNbMoO6", "space_group": "P-31c", "property": "spin–orbit splittings at the band edges", "method": {"name": "r²SCAN with spin–orbit coupling", "program": "dft", "known_error": "In our tests on 11 semiconductors with no atom heavier than tellurium, r²SCAN's split-off energies were typically 5% under the measured ones (in Carrier and Wei, arXiv:cond-mat/0403409), while its gaps are usually too narrow, and its spin splittings have had only one test against measurement (Sakano et al., arXiv:1205.3005)."}, "notes": ["The bands, and so the gap, were made self-consistent with spin–orbit coupling, with no atom moved.", "The crystal has an inversion, which with time reversal keeps every level twofold, so no band's spins are split.", "Coordinates of k are in the reciprocal axes of the conventional cell.", "The remaining notes are on the crystal's structure and ground state.", "r²SCAN puts Cu's and Ag's filled d levels too high, so such a compound's gap is typically 0.8 to 1.5 eV too narrow, and can close."], "structure": {"cell": {"a": 5.216, "c": 9.868}, "sites": [["Ag", "2b", 0, 0, 0], ["Nb", "2c", "1/3", "2/3", 0.25], ["Mo", "2d", "2/3", "1/3", 0.25], ["O", "12i", 0.0093, 0.3834, 0.6412]], "relaxed_in": "r²SCAN", "starting_structure": "a calculated one from the Alexandria database"}, "values": {"r²SCAN_gap_without_the_coupling_eV": 1.14, "r²SCAN_gap_with_the_coupling_eV": 1.11, "valence_top_at": "M", "conduction_bottom_at": "near k = (0.33, 0.33, 0.46)", "valence_spin_splitting_meV": 0, "valence_spin_splitting_coefficient_α_eV_Å": 0, "conduction_spin_splitting_meV": 0, "conduction_spin_splitting_coefficient_α_eV_Å": 0}, "ground_state": {"method": "r²SCAN", "program": "dft", "energy_above_hull_meV_per_atom": 87, "magnetic_order": "none"}, "notes_on_the_results": {"notes": ["Without the coupling, neither edge is a threefold level that lies clear of the other bands, so no split-off energy is given."]}, "run_times": {"this_property": ["r²SCAN+SOC single point with band energies (18 atoms, 48 k-points, with a search for the band edges over many further k-points): 12 s on 16 vCPUs (AMD EPYC)."]}}